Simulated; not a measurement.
{"formula": "K2Mo4O13", "space_group": "P-1", "property": "Bader charges", "method": {"name": "r²SCAN, with Bader's analysis of the density", "program": "our DFT code", "known_error": "In our tests on over 100 crystals, our DFT code's and VASP's mean charges of an element differed by 0.01 e in the median, and by about 0.3 e at most, in perchlorates, where our DFT code's match a calculation with all the electrons."}, "notes": ["Sites are numbered by element in the order of the structure's list, and are given only where an element's atoms differ by 0.05 e or more.", "A Bader charge is not an oxidation state: in a salt it's usually smaller, and in an alloy it also counts how the atoms share the space.", "Our own script averages the atoms' charges, and gives any maximum of the density on a bond between two like atoms of a non-metal or metalloid to those atoms.", "The remaining notes are on the crystal's structure and ground state.", "A real form can lie above another if it is made at high pressure or temperature. DFT can also misrank two forms, as r²SCAN puts rutile above anatase, and hcp Co above bcc.", "In a wide-gap oxide of Ti, V, Nb, Ta, Mo or W, the gap in r²SCAN is typically 0 to 15% below the measured edge of absorption, by our tests."], "structure": {"cell": {"a": 8.047, "b": 8.357, "c": 10.098, "alpha": 107.21, "beta": 103.46, "gamma": 109.44}, "sites": [["K", "2i", 0.1902, 0.2394, 0.3116], ["K", "2i", 0.2438, 0.7845, 0.4326], ["Mo", "2i", 0.2761, 0.6058, 0.727], ["Mo", "2i", 0.2733, 0.2008, 0.707], ["Mo", "2i", 0.3125, 0.5048, 0.0501], ["Mo", "2i", 0.3281, 0.9084, 0.0614], ["O", "2i", 0.0875, 0.6445, 0.6546], ["O", "2i", 0.0965, 0.9833, 0.6436], ["O", "2i", 0.1405, 0.3463, 0.6622], ["O", "2i", 0.1536, 0.941, 0.9589], ["O", "2i", 0.1803, 0.2837, 0.9075], ["O", "2i", 0.2122, 0.6355, 0.9439], ["O", "2i", 0.2153, 0.511, 0.1836], ["O", "2i", 0.2957, 0.9435, 0.2279], ["O", "2i", 0.3677, 0.1869, 0.5692], ["O", "2i", 0.3972, 0.6178, 0.6083], ["O", "2i", 0.4507, 0.8631, 0.8811], ["O", "2i", 0.4641, 0.515, 0.8643], ["O", "2i", 0.4754, 0.2143, 0.8546]], "relaxed_in": "r²SCAN", "starting_structure": "a measured one from the Crystallography Open Database"}, "values": {"mean_charges_e": {"K": 0.91, "Mo": 2.77, "O": -0.99}, "charges_of_unlike_sites_e": {"O1": -0.86, "O2": -0.89, "O3": -1.08, "O4": -0.81, "O5": -0.94, "O6": -1.13, "O7": -0.9, "O8": -0.91, "O9": -0.94, "O10": -0.91, "O11": -1.17, "O12": -1.2, "O13": -1.15}, "mean_basin_volumes_Å3": {"K": 20.5, "Mo": 9.4, "O": 15.8}}, "ground_state": {"method": "r²SCAN", "program": "our DFT code", "energy_above_hull_meV_per_atom": 15, "magnetic_order": "none"}, "notes_on_the_results": {"notes": ["The remaining notes are on the crystal's structure and ground state.", "The crystal lies 15 meV per atom above another structure of this formula, one from the Materials Project in space group Pbca."]}, "run_times": {"this_property": ["Our DFT code, r²SCAN single point with Bader charges (38 atoms, 80 k-points): 42 s on 16 vCPUs (AMD EPYC)."]}}